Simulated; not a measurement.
{"material": "amorphous SiO₂/largely crystalline HfO₂ with an oxide layer of 75% Pb and 25% Ce", "family": "dipole layers between amorphous silica and largely crystalline hafnia", "design": {"dopant": "Pb", "codopant": "Ce", "share": 25}, "added_cations_1e14_per_cm2": {"Ce": 1.81, "Pb": 5.44}, "method": "Learned potentials made this structure. NEP89 quenched the two films, and PET-MAD relaxed them, and then, with every mass set to 25 u, melted the middle of the stack at 5000 K, held it at 3200 K for 4.5 ps, cooled it to 1400 K in 9 ps and then to 100 K, and relaxed it. r²SCAN at 500 eV (PAW, Γ point, dipole correction) then relaxed it for up to 12 steps, towards 0.12 eV/Å. Atoms tagged 0 stayed where the potentials put them, and those tagged 2 moved as one body. The undoped stacks' and crystalline oxides' values were calculated beforehand in the DFT code, with the same PAW files. A threshold shift is the vacuum step of a blank, which is the same stack with a layer of HfO₂, less this stack's.", "check_against_measurements": "This method missed its check: for six elements, differences between mean shifts were 0.32 V off, where 0.25 was allowed and predicting no change gives 0.44. That supports a large change's direction, and not its size. The other quantities are unchecked. No measured shift was compared for Ce. No measured shift was compared for Pb.", "limits": "There is no silicon channel, gate metal or fixed charge, and the layer was put at the interface by hand. The potentials have no explicit long-range electrostatics. PET-MAD's energies favour large dipoles more than r²SCAN's do, so it probably exaggerates differences between layers. The slab's free faces can set its gap. The melt's height is fixed by an assumed volume for each oxide, which the added thickness mostly repeats.", "note": "This is one small glass. Its step scatters from glass to glass by 0.6 to 1.2 V, depending on the layer, so only the mean of many is a prediction. A state's shares are as the DFT code divides it among the atoms, and another division would give other shares.", "zero_of_the_shifts": "The blank only adds HfO₂ to HfO₂, which should shift nothing, yet its vacuum step lies 0.26 ± 0.05 V from that of the stack with no layer, for an unknown cause. So the zero of these shifts is unsure by about that much, and those from the blank were mostly more negative than the measured ones.", "threshold_shift_of_all_cells_V": {"mean": -0.707, "standard_error": 0.065, "cells": 122, "mean_from_the_stack_with_no_layer": -0.448}, "r2SCAN": {"vacuum_step_hafnia_less_silica_eV": -0.392, "slab_gap_eV": 1.556, "highest_filled_state_shares": {"O": 0.7, "Si": 0.01, "Hf": 0.03, "Pb": 0.24, "Ce": 0.03}, "lowest_empty_state_shares": {"O": 0.05, "Si": 0.0, "Hf": 0.0, "Pb": 0.0, "Ce": 0.95}, "threshold_shift_V": -1.158, "largest_force_left_eV_per_angstrom": 0.107, "dopants": {"Ce": {"effective_coordination_number": 5.92, "oxygen_bond_angstrom": 2.277, "share_of_its_oxygens_on_Si": 0.08, "share_of_its_oxygens_on_Hf": 0.83}, "Pb": {"effective_coordination_number": 3.72, "oxygen_bond_angstrom": 2.354, "share_of_its_oxygens_on_Si": 0.35, "share_of_its_oxygens_on_Hf": 0.65}}, "Si_O_Si_bridges": 45, "oxygens_on_one_Si": 6, "O_O_bonds": 0}, "structure_from_the_learned_potentials": {"cell_angstrom": [10.5, 10.5, 30.0], "elements": "O O Si O O O O O O O Si O O O Si Si O O Si Si O O Si Si O O Si O Si Si O Si Si Si Si Si O Si Si O Si O Si O O O O O Si O O O O O O Si O O O O O O O Si O O Si O O O O O Hf O O Hf O O O O O Hf Hf Hf O Hf O O O O Hf O O O Hf O O Hf Hf O O O O O O O Hf O O O Hf Hf Hf O O O O O O O O Hf O O O Hf Hf Hf O Hf O Hf O O Hf O O O O Hf Hf Hf O O O Pb O O O O Pb O Pb Ce O Pb Pb Ce Pb O O O", "tags": "010111010010110100001001011111000111000000000101000011110111110111111000211212212211112222212211112211211212211121122121221121121222211211221221111111111111111111", "positions_angstrom": [[8.918, 8.432, 8.563], [3.291, 0.022, 12.477], [9.775, 1.052, 7.33], [7.735, 10.091, 10.243], [9.442, 8.61, 11.434], [5.549, 0.681, 11.248], [4.837, 8.443, 8.161], [9.653, 5.083, 14.252], [6.283, 1.078, 8.777], [0.777, 1.049, 6.742], [5.8, 7.293, 11.39], [5.702, 6.305, 5.733], [0.935, 0.492, 11.28], [4.892, 6.682, 10.174], [7.134, 6.383, 6.605], [1.976, 1.004, 12.434], [3.78, 4.45, 5.478], [2.109, 9.531, 5.617], [1.842, 8.138, 6.459], [5.511, 2.351, 8.131], [7.94, 8.214, 13.749], [2.535, 3.349, 7.432], [4.111, 5.93, 6.129], [8.795, 3.367, 10.573], [6.579, 3.515, 7.909], [9.841, 1.464, 15.674], [0.505, 1.458, 10.047], [5.707, 6.285, 12.662], [9.275, 8.868, 13.099], [8.397, 8.623, 10.164], [4.159, 5.885, 7.752], [8.142, 3.76, 7.631], [2.794, 3.078, 9.001], [10.1, 1.189, 14.122], [2.331, 4.081, 11.778], [9.967, 4.19, 12.974], [8.94, 2.442, 7.03], [2.239, 0.499, 6.315], [9.228, 8.556, 6.973], [8.087, 7.658, 6.203], [5.133, 6.892, 8.596], [8.111, 5.044, 6.606], [3.501, 2.99, 6.167], [4.367, 2.756, 9.2], [4.866, 2.257, 6.657], [10.298, 2.76, 10.652], [2.849, 6.98, 5.81], [3.778, 6.559, 14.58], [3.508, 9.333, 8.491], [3.264, 0.193, 7.597], [6.653, 6.576, 8.147], [2.259, 8.384, 8.028], [7.237, 7.569, 10.678], [0.932, 4.623, 12.379], [2.498, 2.504, 12.18], [4.414, 10.048, 11.384], [0.204, 7.961, 6.515], [2.419, 4.19, 10.143], [7.657, 2.219, 10.749], [3.49, 4.947, 12.478], [5.088, 8.677, 11.891], [0.037, 8.221, 13.885], [8.663, 4.085, 9.142], [6.843, 0.902, 10.286], [3.565, 9.765, 10.034], [8.804, 4.404, 11.815], [4.552, 5.485, 13.606], [1.894, 1.791, 9.336], [9.936, 2.6, 13.324], [9.102, 10.183, 6.72], [2.8, 1.732, 5.385], [9.939, 0.973, 8.949], [10.353, 7.987, 24.189], [1.905, 1.348, 17.164], [8.679, 2.591, 20.62], [6.852, 2.739, 24.191], [10.371, 2.361, 18.671], [1.606, 4.032, 24.563], [3.353, 1.264, 22.802], [5.133, 10.383, 20.968], [10.351, 9.238, 22.605], [3.353, 2.738, 24.189], [5.174, 1.117, 19.063], [10.372, 8.92, 20.508], [8.402, 9.957, 17.039], [3.539, 7.439, 16.502], [8.603, 1.593, 24.615], [3.353, 6.515, 22.803], [6.854, 6.514, 22.803], [8.601, 9.282, 24.563], [8.603, 5.402, 23.09], [8.571, 10.309, 20.841], [10.354, 6.516, 22.799], [1.602, 1.591, 24.613], [1.539, 1.0, 19.1], [10.359, 5.075, 18.915], [4.884, 9.069, 16.533], [10.348, 3.731, 20.407], [3.353, 7.988, 24.19], [5.102, 1.592, 24.615], [1.596, 10.366, 20.953], [8.473, 6.925, 17.027], [10.352, 1.265, 22.803], [10.37, 7.576, 18.91], [6.878, 5.047, 18.974], [5.103, 6.842, 24.615], [5.114, 6.359, 19.234], [6.852, 9.237, 22.607], [10.352, 3.989, 22.609], [3.375, 0.038, 19.03], [6.822, 8.962, 20.541], [8.634, 6.396, 19.119], [6.854, 7.987, 24.19], [1.687, 7.846, 20.613], [1.786, 2.624, 20.303], [5.099, 4.033, 24.564], [8.599, 4.034, 24.565], [6.592, 10.148, 18.86], [6.853, 1.265, 22.803], [4.937, 2.636, 20.374], [8.605, 6.841, 24.615], [5.103, 0.152, 23.09], [8.599, 7.796, 20.657], [1.572, 5.122, 20.94], [3.352, 3.988, 22.605], [3.35, 3.898, 20.566], [6.944, 3.682, 20.448], [1.602, 0.152, 23.088], [5.131, 5.12, 20.958], [5.102, 5.402, 23.091], [5.102, 9.282, 24.563], [8.601, 0.153, 23.09], [6.852, 3.987, 22.607], [5.064, 7.831, 20.727], [3.394, 9.043, 20.468], [1.601, 9.282, 24.561], [6.815, 7.589, 18.947], [8.628, 5.1, 20.892], [3.353, 9.236, 22.606], [10.353, 2.738, 24.191], [1.605, 6.405, 19.118], [1.602, 5.402, 23.091], [1.602, 6.842, 24.615], [1.754, 6.648, 17.092], [3.36, 5.099, 18.991], [3.541, 0.558, 15.801], [0.017, 10.19, 18.914], [6.919, 2.298, 18.84], [5.157, 6.287, 17.132], [4.72, 1.951, 17.32], [0.582, 3.088, 16.567], [2.42, 8.818, 15.456], [5.884, 3.923, 16.614], [6.934, 8.584, 16.882], [5.261, 4.346, 14.455], [0.101, 8.41, 16.492], [2.18, 8.04, 13.374], [8.606, 0.95, 18.793], [7.789, 6.144, 14.625], [9.254, 0.0, 13.409], [1.23, 0.827, 13.86], [3.462, 7.699, 18.748]]}, "structure_after_r2SCAN": {"cell_angstrom": [10.5, 10.5, 30.0], "elements": "O O Si O O O O O O O Si O O O Si Si O O Si Si O O Si Si O O Si O Si Si O Si Si Si Si Si O Si Si O Si O Si O O O O O Si O O O O O O Si O O O O O O O Si O O Si O O O O O Hf O O Hf O O O O O Hf Hf Hf O Hf O O O O Hf O O O Hf O O Hf Hf O O O O O O O Hf O O O Hf Hf Hf O O O O O O O O Hf O O O Hf Hf Hf O Hf O Hf O O Hf O O O O Hf Hf Hf O O O Pb O O O O Pb O Pb Ce O Pb Pb Ce Pb O O O", "tags": "010111010010110100001001011111000111000000000101000011110111110111111000211212212211112222212211112211211212211121122121221121121222211211221221111111111111111111", "positions_angstrom": [[8.918, 8.432, 8.563], [3.296, -0.03, 12.414], [9.775, 1.052, 7.33], [7.769, 10.135, 10.226], [9.466, 8.655, 11.398], [5.582, 0.677, 11.259], [4.837, 8.443, 8.161], [9.944, 4.959, 14.283], [6.283, 1.078, 8.777], [0.777, 1.049, 6.742], [5.867, 7.278, 11.34], [5.702, 6.305, 5.733], [0.931, 0.484, 11.264], [4.892, 6.697, 10.164], [7.134, 6.383, 6.605], [2.007, 0.982, 12.391], [3.78, 4.45, 5.478], [2.109, 9.531, 5.617], [1.842, 8.138, 6.459], [5.511, 2.351, 8.131], [8.135, 8.222, 13.819], [2.535, 3.349, 7.432], [4.111, 5.93, 6.129], [8.83, 3.39, 10.582], [6.579, 3.515, 7.909], [10.0, 1.657, 15.649], [0.518, 1.458, 10.034], [5.916, 6.169, 12.502], [9.41, 8.889, 13.064], [8.421, 8.665, 10.146], [4.159, 5.885, 7.752], [8.142, 3.76, 7.631], [2.794, 3.078, 9.001], [10.205, 1.222, 14.117], [2.422, 4.047, 11.693], [10.116, 4.147, 12.934], [8.94, 2.442, 7.03], [2.239, 0.499, 6.315], [9.228, 8.556, 6.973], [8.087, 7.658, 6.203], [5.133, 6.892, 8.596], [8.111, 5.044, 6.606], [3.501, 2.99, 6.167], [4.367, 2.756, 9.2], [4.866, 2.257, 6.657], [10.334, 2.786, 10.599], [2.849, 6.98, 5.81], [4.028, 6.459, 14.291], [3.508, 9.333, 8.491], [3.264, 0.193, 7.597], [6.653, 6.576, 8.147], [2.259, 8.384, 8.028], [7.27, 7.603, 10.614], [1.059, 4.612, 12.325], [2.562, 2.463, 12.079], [4.464, 10.026, 11.37], [0.204, 7.961, 6.515], [2.396, 4.214, 10.07], [7.674, 2.252, 10.76], [3.666, 4.864, 12.26], [5.149, 8.653, 11.89], [0.26, 8.24, 13.654], [8.663, 4.085, 9.142], [6.863, 0.934, 10.286], [3.605, 9.754, 10.026], [8.907, 4.43, 11.825], [4.761, 5.332, 13.381], [1.913, 1.775, 9.327], [10.012, 2.549, 13.196], [9.102, 10.183, 6.72], [2.8, 1.732, 5.385], [9.939, 0.973, 8.949], [10.953, 7.938, 23.641], [2.442, 1.384, 16.648], [9.247, 2.558, 20.044], [7.452, 2.69, 23.644], [10.988, 2.343, 18.211], [2.205, 3.984, 24.015], [3.952, 1.215, 22.254], [5.735, 10.364, 20.419], [10.951, 9.19, 22.058], [3.953, 2.689, 23.642], [5.759, 1.054, 18.567], [10.931, 8.91, 19.976], [8.983, 9.843, 16.52], [4.016, 7.507, 16.078], [9.203, 1.544, 24.068], [3.952, 6.466, 22.256], [7.454, 6.465, 22.255], [9.201, 9.233, 24.016], [9.203, 5.353, 22.543], [9.17, 10.282, 20.268], [10.954, 6.468, 22.252], [2.202, 1.542, 24.066], [2.127, 0.974, 18.573], [10.949, 5.01, 18.365], [5.336, 9.19, 16.067], [10.934, 3.683, 19.884], [3.953, 7.939, 23.643], [5.702, 1.543, 24.067], [2.172, 10.335, 20.413], [9.01, 6.866, 16.524], [10.952, 1.216, 22.255], [10.925, 7.518, 18.443], [7.439, 5.028, 18.439], [5.703, 6.793, 24.068], [5.711, 6.37, 18.706], [7.452, 9.188, 22.059], [10.952, 3.94, 22.061], [3.954, 0.006, 18.506], [7.438, 8.958, 19.996], [9.192, 6.363, 18.623], [7.454, 7.938, 23.642], [2.256, 7.824, 20.105], [2.42, 2.595, 19.766], [5.698, 3.984, 24.016], [9.199, 3.985, 24.018], [7.181, 10.134, 18.293], [7.453, 1.216, 22.256], [5.544, 2.61, 19.84], [9.205, 6.792, 24.068], [5.702, 0.103, 22.543], [9.171, 7.756, 20.168], [2.18, 5.084, 20.391], [3.952, 3.939, 22.058], [3.962, 3.874, 20.018], [7.524, 3.639, 19.898], [2.201, 0.103, 22.54], [5.719, 5.103, 20.414], [5.702, 5.353, 22.543], [5.702, 9.233, 24.016], [9.201, 0.104, 22.543], [7.452, 3.938, 22.06], [5.656, 7.821, 20.184], [3.96, 9.009, 19.941], [2.201, 9.234, 24.014], [7.424, 7.582, 18.439], [9.222, 5.056, 20.343], [3.953, 9.188, 22.058], [10.953, 2.689, 23.644], [2.176, 6.367, 18.632], [2.202, 5.354, 22.543], [2.201, 6.793, 24.068], [2.284, 6.613, 16.635], [3.988, 5.061, 18.416], [4.029, 0.57, 15.274], [0.608, 10.158, 18.35], [7.48, 2.272, 18.261], [5.776, 6.508, 16.599], [5.221, 1.879, 16.825], [1.137, 3.226, 16.194], [2.874, 8.836, 15.001], [6.29, 3.742, 16.222], [7.361, 8.603, 16.37], [5.353, 4.112, 14.193], [0.525, 8.383, 16.128], [2.384, 7.879, 13.065], [9.209, 0.945, 18.125], [8.075, 6.001, 14.584], [9.36, 0.006, 13.45], [1.32, 0.866, 13.844], [4.004, 7.677, 18.264]]}, "run_times": ["melt and quench of 2 cells with the learned potential PET-MAD, 64 runs (162 atoms): 2,190 to 7,304 s each on 4 vCPUs (AMD EPYC, Intel Xeon).", "r²SCAN relaxation, 128 runs (162 atoms): 320 to 14,587 s each on 16 vCPUs (AMD EPYC, Intel Xeon).", "HSE06 single point, 3 runs (162 atoms): 591 to 923 s each on 16 vCPUs (AMD EPYC)."]}